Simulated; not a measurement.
{"formula": "ScMg3Pd6", "space_group": "P2_1/m", "property": "relaxed structure and formation energy", "method": {"name": "r²SCAN", "program": "dft", "known_error": "On alloys and other crystals with few anions or none in our tests, it missed measured formation enthalpies by 0.05 eV per atom and volumes by 1.5% on average. Its competing phases and elements may have used any of our builds. Put on one zero, their energies agreed within 0.13 meV per atom in nine of ten, but about one magnetic run in fifty ended in another state."}, "notes": ["A learned potential took the relaxation's first steps, and DFT finished it. No distortion of lower symmetry was looked for, except any that an order of spins or orbitals brings, so the crystal may be unstable against one.", "The hull is built from a list of measured and predicted phases of these elements, in the same method. Most of those were relaxed by a learned potential and then loosely by DFT, which in a few left the potential's cell as it was.", "In our tests the cohesive energies of 22 transition metals missed by 0.4 eV per atom on average, and a compound carries its elements' errors in proportion.", "The states at the Fermi level are averaged over about 0.1 eV.", "A label such as Mg1 counts that element's sites, in the structure's order.", "The formation energy is relative to hcp Sc (ferromagnetic in r²SCAN, unlike the real metal; the moments lower that metal by about 40 meV per Sc atom), hcp Mg and fcc Pd (ferromagnetic in r²SCAN, unlike the real metal; the moments lower that metal by about 10 meV per Pd atom).", "Our list of phases has no other structure of this formula, so none was compared."], "structure": {"cell": {"a": 8.309, "b": 4.173, "c": 9.181, "beta": 97.31}, "sites": [["Sc", "2e", 0.0616, 0.25, 0.3775], ["Mg", "2e", 0.2463, 0.25, 0.0216], ["Mg", "2e", 0.4488, 0.25, 0.6028], ["Mg", "2e", 0.6531, 0.25, 0.1916], ["Pd", "2e", 0.1549, 0.25, 0.7054], ["Pd", "2e", 0.3689, 0.25, 0.3079], ["Pd", "2e", 0.5424, 0.25, 0.8983], ["Pd", "2e", 0.7462, 0.25, 0.4908], ["Pd", "2e", 0.8474, 0.25, 0.7913], ["Pd", "2e", 0.9402, 0.25, 0.0918]], "relaxed_in": "r²SCAN", "before_relaxation": {"source": "a calculated one from the Alexandria database", "space_group": "P2_1/m", "cell": {"a": 8.413, "b": 4.188, "c": 9.267, "beta": 97.11}, "sites": [["Sc", "2e", 0.0613, 0.25, 0.3778], ["Mg", "2e", 0.246, 0.25, 0.0219], ["Mg", "2e", 0.4488, 0.25, 0.6025], ["Mg", "2e", 0.6531, 0.25, 0.1912], ["Pd", "2e", 0.1551, 0.25, 0.7052], ["Pd", "2e", 0.3688, 0.25, 0.308], ["Pd", "2e", 0.5426, 0.25, 0.8982], ["Pd", "2e", 0.7463, 0.25, 0.4905], ["Pd", "2e", 0.8478, 0.25, 0.7906], ["Pd", "2e", 0.9402, 0.25, 0.0918]]}}, "values": {"formation_energy_eV_per_atom": -0.738, "energy_above_hull_meV_per_atom": 40, "cohesive_energy_eV_per_atom": 4.11, "band_gap_eV": 0.0, "states_at_fermi_level_per_eV_per_atom": 0.26, "unenhanced_sommerfeld_coefficient_mJ_per_K2_per_mol_of_atoms": 0.61, "density_g_per_cm3": 7.95, "volume_Å3_per_atom": 15.79, "magnetic_order": "none", "dimensions_of_bonding": 3, "is_polar": false, "nearest_neighbours_Å": {"Mg–Pd": 2.65, "Sc–Pd": 2.69}, "neighbours": {"Sc": "10 Pd at 2.69 to 3.01 Å and 2 Sc at 3.32 Å", "Mg1": "10 Pd at 2.70 to 2.90 Å and 2 Mg at 3.05 Å [cuboctahedron]", "Mg2 and Mg3": "8 Pd at 2.65 to 2.79 Å and 4 Mg at 3.01 to 3.05 Å [distorted cuboctahedron]", "Pd1 and Pd4": "4 Mg at 2.71 to 2.90 Å, 5 Pd at 2.77 to 3.02 Å and 3 Sc at 2.80 to 3.01 Å", "Pd2": "5 Mg (2 at 2.65, 2 at 2.70 and 1 at 2.71 Å), 1 Sc at 2.71 Å and 6 Pd (2 at 2.83, 2 at 2.97 and 2 at 3.02 Å)", "Pd3": "7 Mg at 2.71 to 2.84 Å and 5 Pd (1 at 2.83, 2 at 2.95 and 2 at 2.97 Å) [cuboctahedron]", "Pd5": "2 Sc at 2.76 Å, 8 Pd at 2.77 to 2.85 Å and 2 Mg at 2.87 Å [cuboctahedron]", "Pd6": "4 Mg (1 at 2.66, 1 at 2.70 and 2 at 2.73 Å), 1 Sc at 2.69 Å and 7 Pd at 2.77 to 2.97 Å [cuboctahedron]"}, "shortest_distances_of_other_pairs_Å": {"Sc–Mg": 3.6}, "lowest_mixture_of_other_formulas": [{"formula": "MgPd", "space_group": "Pm-3m", "share_of_atoms": 0.6, "formation_energy_eV_per_atom": -0.717, "structure_is_from": "the Materials Project"}, {"formula": "ScPd3", "space_group": "Pm-3m", "share_of_atoms": 0.4, "formation_energy_eV_per_atom": -0.867, "structure_is_from": "the Materials Project"}], "energy_above_that_mixture_meV_per_atom": 40}, "notes_on_the_results": {"notes": ["No lower state came from starting with parallel spins.", "Its electrons could fill whole bands, but these overlap the next by at least 1.19 eV."]}, "run_times": {"relaxation_and_ground_state": ["The learned potential PET-MAD, first guess at the structure, which DFT may not use (20 atoms): 12 s on 4 vCPUs (AMD EPYC).", "r²SCAN single point (20 atoms, 36 k-points, spin-polarised): 50 s on 4 vCPUs (Intel Xeon).", "r²SCAN single point, 4 runs (20 atoms): from 16 s (108 k-points, light settings) to 39 s (300 k-points) on 16 vCPUs (Intel Xeon), summing to 1.7 min.", "r²SCAN relaxation, 2 runs (20 atoms, 4 steps): 19 s (120 k-points) and 65 s (300 k-points) on 16 vCPUs (Intel Xeon).", "r²SCAN single point with band energies (20 atoms, 150 k-points, bands at 210 k-points): 48 s on 16 vCPUs (Intel Xeon).", "Together these used 66 vCPU-minutes."]}}